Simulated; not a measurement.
{"formula": "TlPaSe3", "space_group": "R-3", "property": "refractive index and optical absorption", "method": {"name": "r²SCAN+rVV10 by independent particles, moved to HSE06's gap, without excitons, local fields, phonons or spin–orbit coupling", "program": "dft", "known_error": "In our tests on 54 crystals with direct gaps over 1.2 eV, it missed the refractive index measured below the gap by 3% on average, while Abbe numbers were about a quarter too high, and absorption near the edge was often only half the measured."}, "notes": ["If p, d or f levels of Tl and Pa form a band edge, spin–orbit coupling mixes them, which can brighten a weak or forbidden transition, though not one that parity forbids. r²SCAN+rVV10 misplaces the f levels of Pa, so the transitions from or to them are unreliable.", "The onsets share the error of HSE06's gap. In our three tests on gaps that end in an empty f level, HSE06 without spin–orbit coupling lay 0 to 1.1 eV above the measured optical gap.", "Coordinates of k are in the reciprocal axes of the conventional cell.", "The remaining notes are on the crystal's structure and ground state.", "Few compounds of Pa have been made, so a missing competing phase is likelier than usual.", "Without spin–orbit coupling, a narrow gap in r²SCAN+rVV10 of a compound of Sb, Te, Hg or Tl can be too wide as well as too narrow.", "With spin–orbit coupling a gap in r²SCAN+rVV10 is usually too narrow, so it needn't be nearer the real one than the gap without."], "caution": "Some of these results are doubtful; see the notes after them.", "values": {"refractive_index_at_long_wavelengths": 2.82, "electronic_permittivity": 7.95, "refractive_index_at_589_nm": 3.44, "refractive_index_at_589_nm_by_polarisation": {"across c": 3.51, "along c": 3.31}, "birefringence_at_long_wavelengths": 0.175, "birefringence_at_589_nm": 0.192, "abbe_number": null, "onset_of_direct_absorption_at_1_per_μm_eV": 1.61, "onset_above_band_gap_eV": 0.2, "onset_of_direct_absorption_at_10_per_μm_eV": 2.16, "direct_absorption_at_589_nm_per_μm": 8.5, "efficiency_of_an_ideal_solar_cell_0.5_μm_thick_by_direct_absorption_percent": 25.9}, "structure": {"cell": {"a": 7.354, "c": 20.799}, "sites": [["Tl", "6c", 0, 0, 0.133], ["Pa", "6c", 0, 0, 0.336], ["Se", "18f", 0.0045, 0.403, 0.9217]], "relaxed_in": "r²SCAN+rVV10", "starting_structure": "a guess, made by putting other elements into another crystal's structure, and relaxing or resizing it with learned potentials"}, "ground_state": {"method": "r²SCAN+rVV10", "program": "dft", "energy_above_hull_meV_per_atom": 12, "magnetic_order": "none"}, "notes_on_the_results": {"notes": ["Every transition is moved up by 0.57 eV, which makes the least direct gap 1.46 eV, as in HSE06. The band gap in HSE06 is 1.40 eV, and without phonons nothing is absorbed between the two.", "The transition across r²SCAN+rVV10's least direct gap, at the zone-boundary point k = (0, 0, 1.5), is forbidden or nearly so: its Kane energy 2|p|²/m is under 0.01 eV. The first transition at that point whose mean Kane energy is 1 eV or more lies 2.85 eV higher.", "The polarisations' onsets lie close together: their spread, from where one reaches 1 per μm to where all do, is 0.01 eV.", "Up to 8 eV, the mean ε₂, smoothed by 0.1 eV, has peaks of 8.2 at 3.2 eV and 10 at 5.5 eV.", "Light of 589 nm lies above the direct gap, so the index there is the real part of a complex one, which we haven't tested and which can change fast with the wavelength. The mean index rises by 0.0614 from 656 to 486 nm, for an Abbe number of 39.8, which doesn't count, since the crystal absorbs at or near those wavelengths.", "Sunlight (AM1.5G) offers 32.7 mA/cm² above the band gap of 1.40 eV, of which a film 500 nm thick on a mirror, with no reflection at its front, absorbs 25.6 by direct transitions. With only the radiative loss of a perfect absorber with that gap, a film's efficiency would be 25.9%.", "Spin–orbit coupling, which is left out, narrows the least direct gap by 0.22 eV, and may move the onsets by as much. The absorption at 589 nm could then be much stronger."]}, "run_times": {"this_property": ["HSE06 single point with band energies (10 atoms, 4×4×4 k-mesh, bands at 1 k-point): 63 s on 16 vCPUs (AMD EPYC).", "r²SCAN+rVV10 single point with independent-particle optics (10 atoms, 100 k-points, 155 bands, k·p interpolation between the k-points): 1.9 min on 4 vCPUs (Intel Xeon).", "r²SCAN+rVV10 single point with independent-particle optics (10 atoms, 100 k-points, 1 k-point for the optics, 41 empty bands): 59 s on 4 vCPUs (Intel Xeon).", "Together these used 28 vCPU-minutes."]}}